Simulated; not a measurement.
{"formula": "CuPSe2", "space_group": "Pnma", "property": "band gap", "method": {"name": "HSE06, without phonons or spin–orbit coupling", "program": "dft", "known_error": "In our tests HSE06 closed several narrow gaps, of up to 0.3 eV, and an optical one of 0.75 eV. A zero can also be false where the real crystal has a lower symmetry."}, "notes": ["The calculation keeps the crystal's symmetry, so it could miss a gap that needs orbitals or charges to order, or atoms to pair."], "values": {"band_gap_eV": 0.0}, "structure": {"cell": {"a": 8.278, "b": 3.955, "c": 11.17}, "sites": [["Cu", "4c", 0.2118, 0.25, 0.141], ["P", "4c", 0.049, 0.25, 0.4613], ["Se", "4c", 0.3066, 0.25, 0.5149], ["Se", "4c", 0.4822, 0.25, 0.2284]], "relaxed_in": "r²SCAN", "starting_structure": "a calculated one from the Alexandria database"}, "ground_state": {"method": "r²SCAN", "program": "dft", "energy_above_hull_meV_per_atom": 60, "band_gap_eV": 0.0, "magnetic_order": "none"}, "run_times": {"this_property": ["HSE06 single point with band energies (16 atoms, 48 k-points, bands at 6 k-points): 56 s on 32 vCPUs (Intel Xeon).", "HSE06 single point (16 atoms, 48 k-points): 44 s on 32 vCPUs (Intel Xeon).", "Together these used 53 vCPU-minutes."]}}